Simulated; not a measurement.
{"material": "VP on CdS(0001)", "family": "metallic compounds on III–V and II–VI semiconductors", "design": {"semiconductor": "CdS", "face": "(0001)", "contact": "VP"}, "name": "VP on CdS(0001)", "semiconductor": "CdS", "semiconductor_face": "(0001)", "contact": "VP", "contact_structure": "relaxed from COD 1539250", "contact_space_group": "P6_3/mmc", "spin": "none, so any magnetic order is left out", "terminating_element": null, "segregated_element": null, "method": "Periodic cells of alternating semiconductor and contact, each with two interfaces and its own orientation of the contact, which takes the strain. The learned potential PET-MAD chose each cell's endings and arrangement. Our DFT code then relaxed all but the semiconductor's middle in r²SCAN (PAW, 480 eV). A barrier joins r²SCAN's Fermi level to the bulk's HSE06 band edges through the electrostatic potential in that middle, with spin–orbit coupling in the valence edge. It is the named face's, and the interface energy is the mean of that face's and the opposite one's. The interface energy is against the bulk semiconductor and the strained contact, whose strain energy is the learned potential's, at the chemical potentials given, which are in the middle of any range that is left free, and against the pure element for any added atoms. That with no reservoir has each cell at the potentials that favour it least, of those that the two crystals allow. A relaxation has settled once its forces are under 0.12 eV/Å and the next step promises under 0.03 eV, or once they are under 0.35 eV/Å and two steps have gained under 0.03 eV.", "check_against_measurements": {"summary": "This method failed its comparison with measurements on such contacts. Against 47 published barriers of cleanly laid contacts on III–V crystals, nearly all pure metals and two on an antimony-covered face, it was 0.30 eV off (root mean square), and 0.19 eV too low on average. The difference between two contacts on one crystal was 0.22 eV off, which is worse than the 0.17 eV of predicting none, though the difference between two semiconductors under one metal did beat that. These compounds, the ordered alloys and interface energies are unchecked. So these values are this method's, and aren't known to be a real contact's.", "properties": {}}, "notes": ["with one cell, the barrier is that of the arrangement found, and another search could give a different one", "on this polar face the barrier is rough, as the potential's slope in the semiconductor's middle is followed in a straight line to the face", "every interface is clean and at 0 K; the search lets the outer 3 to 4 Å of each crystal mix, which for a reactive metal can take up most or all of the contact, as that may be only 11 Å thick", "the search is short and can miss the lowest arrangement, and the barriers have no image lowering or band bending", "the k-mesh is shifted to leave out the zone's centre, so states at a band's very edge aren't sampled; a negative barrier means that the Fermi level lies in the band, and its size is rough", "VASP supplied the band edges' small steps from the k-mesh to the true extrema, and the spin–orbit shift", "the search could add or remove outer atoms, so the element that meets the contact needn't be the one that usually ends this face", "the comparison with measurements above has no II–VI crystal; in a separate one, electron barriers on ZnS, ZnTe and CdTe were nearly 0.4 eV too low"], "caution": "Some of these results are doubtful; see the notes after them.", "electron_barrier_eV": 0.38, "hole_barrier_eV": 1.79, "hse06_band_gap_eV": 2.16, "interface_energy_J_per_m2": 0.42, "interface_energy_with_no_reservoir_J_per_m2": 2.1, "values_are": "means over the cells", "cells_without_a_result": 0, "barrier_standard_error_eV": 0.14, "barrier_standard_error_is": "from the 0.14 eV by which such a contact's cells usually scatter", "chemical_potentials_against_the_elements_eV": {"Cd": -0.81, "S": -0.81, "V": -0.89, "P": -0.89}, "cells": [{"contact_face": "(0001)", "contact_strains_percent": [0.2, 0.2], "area_angstrom2": 60.2, "formula": "Cd27P35S35V42", "electron_barrier_eV": 0.38, "hole_barrier_eV": 1.79, "interface_energy_J_per_m2": 0.42, "rough_electron_barrier_at_the_opposite_face_eV": 0.22, "k_mesh": [4, 4, 1], "largest_force_eV_per_angstrom": 0.076, "relaxation_settled": true, "thickest_mixed_layer_angstrom": 0.0, "contact_atoms": 77, "contact_atoms_over_3.6_angstrom_from_the_semiconductors": 49, "structure_from_the_learned_potential": {"lattice_angstrom": [[8.341, 0.0, 0.0], [-4.17, 7.223, 0.0], [0.645, 0.901, 42.085]], "species": ["V", "V", "V", "V", "V", "V", "V", "P", "P", "P", "P", "P", "P", "P", "V", "V", "V", "V", "V", "V", "V", "S", "S", "S", "S", "S", "Cd", "Cd", "Cd", "S", "S", "S", "S", "Cd", "Cd", "Cd", "Cd", "S", "S", "S", "S", "Cd", "Cd", "Cd", "Cd", "S", "S", "S", "S", "Cd", "Cd", "Cd", "Cd", "S", "S", "S", "S", "Cd", "Cd", "Cd", "Cd", "S", "S", "S", "S", "Cd", "Cd", "Cd", "Cd", "S", "S", "S", "S", "Cd", "Cd", "Cd", "Cd", "S", "S", "S", "S", "S", "S", "V", "V", "V", "V", "V", "V", "V", "P", "P", "P", "P", "P", "P", "P", "V", "V", "V", "V", "V", "V", "V", "P", "P", "P", "P", "P", "P", "P", "V", "V", "V", "V", "V", "V", "V", "P", "P", "P", "P", "P", "P", "P", "V", "V", "V", "V", "V", "V", "V", "P", "P", "P", "P", "P", "P", "P"], "cartesian_positions_angstrom": [[0.81, 4.443, -16.966], [5.591, 0.327, -16.965], [3.785, 5.463, -16.965], [0.225, 1.363, -16.952], [-1.597, 6.494, -16.95], [3.224, 2.366, -16.95], [6.167, 3.418, -16.928], [2.001, 5.823, -15.48], [1.47, 2.75, -15.408], [3.807, 0.59, -15.406], [6.805, 1.683, -15.395], [-0.953, 4.81, -15.395], [-3.441, 6.85, -15.382], [4.349, 3.767, -15.37], [5.598, 0.325, -13.934], [0.843, 4.442, -13.935], [-1.724, 6.525, -13.932], [0.322, 1.456, -13.906], [3.256, 2.222, -13.899], [6.194, 3.43, -13.861], [3.68, 5.478, -13.862], [5.024, 1.939, -12.384], [-2.859, 5.197, -12.382], [2.056, 0.945, -12.371], [-0.271, 3.126, -12.372], [1.71, 5.912, -12.301], [2.562, 3.508, -11.488], [7.963, 0.167, -11.465], [6.202, 3.462, -10.664], [-0.022, 7.191, -9.103], [2.176, 3.616, -9.019], [8.263, 0.015, -9.0], [6.249, 3.621, -8.326], [1.955, 6.06, -8.058], [-2.042, 6.204, -8.042], [0.146, 2.38, -8.036], [4.086, 2.188, -8.001], [2.085, 6.019, -5.5], [4.17, 2.408, -5.5], [-2.085, 6.019, -5.5], [0.0, 2.408, -5.5], [0.0, 0.0, -4.666], [-2.085, 3.612, -4.666], [4.17, 0.0, -4.666], [2.085, 3.612, -4.666], [0.0, 0.0, -2.112], [-2.085, 3.612, -2.112], [4.17, 0.0, -2.112], [2.085, 3.612, -2.112], [2.085, 6.019, -1.277], [4.17, 2.408, -1.277], [-2.085, 6.019, -1.277], [0.0, 2.408, -1.277], [2.085, 6.019, 1.277], [4.17, 2.408, 1.277], [-2.085, 6.019, 1.277], [0.0, 2.408, 1.277], [0.0, 0.0, 2.112], [-2.085, 3.612, 2.112], [4.17, 0.0, 2.112], [2.085, 3.612, 2.112], [0.0, 0.0, 4.666], [-2.085, 3.612, 4.666], [4.17, 0.0, 4.666], [2.085, 3.612, 4.666], [2.085, 6.019, 5.5], [4.17, 2.408, 5.5], [-2.085, 6.019, 5.5], [0.0, 2.408, 5.5], [0.023, 2.447, 8.043], [4.126, 2.407, 8.041], [2.103, 5.975, 8.043], [-2.092, 6.02, 8.151], [0.038, 7.231, 8.809], [-0.037, 0.033, 8.815], [6.242, 3.569, 8.817], [2.086, 3.605, 9.052], [-0.276, 0.775, 11.336], [0.76, 7.064, 11.337], [5.69, 3.021, 11.337], [2.645, 1.89, 11.341], [0.26, 3.978, 11.342], [3.266, 4.995, 11.345], [6.227, 1.213, 12.753], [0.869, 2.184, 12.8], [1.405, 5.369, 12.8], [3.896, 3.309, 12.803], [4.266, 6.358, 12.895], [-1.417, 4.165, 12.896], [3.322, 0.343, 12.896], [-0.361, 5.711, 14.352], [1.455, 0.483, 14.353], [5.074, 4.671, 14.354], [2.056, 3.621, 14.376], [2.61, 6.73, 14.385], [-0.912, 2.547, 14.386], [4.471, 1.588, 14.387], [-1.509, 4.308, 15.902], [4.43, 6.367, 15.902], [3.242, 0.193, 15.902], [0.876, 2.233, 15.902], [1.439, 5.338, 15.902], [3.847, 3.298, 15.903], [6.226, 1.215, 15.929], [2.657, 1.91, 17.442], [5.631, 2.941, 17.45], [3.237, 5.0, 17.443], [0.858, 7.06, 17.45], [0.272, 3.958, 17.442], [-2.116, 6.03, 17.44], [-0.322, 0.867, 17.45], [3.842, 3.282, 18.982], [-1.517, 4.312, 18.98], [4.436, 6.372, 18.981], [6.226, 1.214, 18.981], [1.456, 5.341, 18.983], [3.243, 0.185, 18.98], [0.868, 2.246, 18.982], [2.057, 3.623, 20.523], [5.035, 4.654, 20.519], [2.65, 6.717, 20.524], [4.438, 1.557, 20.52], [-0.329, 5.688, 20.52], [1.458, 0.526, 20.521], [-0.921, 2.59, 20.519], [3.846, 3.274, 22.059], [-1.52, 4.313, 22.054], [4.437, 6.373, 22.058], [6.225, 1.219, 22.059], [1.454, 5.342, 22.061], [3.239, 0.183, 22.059], [0.866, 2.252, 22.059], [2.654, 1.903, 23.604], [5.64, 2.944, 23.599], [3.248, 4.988, 23.594], [0.854, 7.067, 23.598], [0.258, 3.969, 23.603], [-2.117, 6.022, 23.6], [-0.32, 0.877, 23.595]]}, "structure_relaxed_in_r2scan": {"lattice_angstrom": [[8.341, 0.0, 0.0], [-4.17, 7.223, 0.0], [0.642, 0.906, 42.16]], "species": ["V", "V", "V", "V", "V", "V", "V", "P", "P", "P", "P", "P", "P", "P", "V", "V", "V", "V", "V", "V", "V", "S", "S", "S", "S", "S", "Cd", "Cd", "Cd", "S", "S", "S", "S", "Cd", "Cd", "Cd", "Cd", "S", "S", "S", "S", "Cd", "Cd", "Cd", "Cd", "S", "S", "S", "S", "Cd", "Cd", "Cd", "Cd", "S", "S", "S", "S", "Cd", "Cd", "Cd", "Cd", "S", "S", "S", "S", "Cd", "Cd", "Cd", "Cd", "S", "S", "S", "S", "Cd", "Cd", "Cd", "Cd", "S", "S", "S", "S", "S", "S", "V", "V", "V", "V", "V", "V", "V", "P", "P", "P", "P", "P", "P", "P", "V", "V", "V", "V", "V", "V", "V", "P", "P", "P", "P", "P", "P", "P", "V", "V", "V", "V", "V", "V", "V", "P", "P", "P", "P", "P", "P", "P", "V", "V", "V", "V", "V", "V", "V", "P", "P", "P", "P", "P", "P", "P"], "cartesian_positions_angstrom": [[0.824, 4.438, -16.989], [5.605, 0.324, -16.987], [3.774, 5.457, -16.985], [0.229, 1.351, -16.979], [-1.593, 6.478, -16.98], [3.233, 2.357, -16.974], [6.175, 3.409, -16.971], [1.993, 5.824, -15.491], [1.477, 2.738, -15.417], [3.82, 0.586, -15.418], [6.809, 1.705, -15.411], [-0.967, 4.792, -15.419], [-3.432, 6.843, -15.391], [4.357, 3.755, -15.386], [5.629, 0.335, -13.925], [0.822, 4.429, -13.952], [-1.733, 6.504, -13.929], [0.337, 1.466, -13.918], [3.282, 2.189, -13.897], [6.182, 3.449, -13.854], [3.674, 5.468, -13.872], [5.046, 1.931, -12.364], [-2.902, 5.205, -12.361], [2.047, 0.932, -12.378], [-0.254, 3.13, -12.375], [1.705, 5.89, -12.32], [2.6, 3.509, -11.505], [7.898, 0.212, -11.5], [6.231, 3.486, -10.68], [-0.028, 7.195, -9.098], [2.18, 3.622, -9.001], [8.249, 0.024, -8.995], [6.251, 3.625, -8.326], [1.955, 6.06, -8.072], [-2.062, 6.208, -8.064], [0.146, 2.382, -8.049], [4.09, 2.203, -8.016], [2.085, 6.019, -5.5], [4.17, 2.408, -5.5], [-2.085, 6.019, -5.5], [0.0, 2.408, -5.5], [0.0, 0.0, -4.666], [-2.085, 3.612, -4.666], [4.17, 0.0, -4.666], [2.085, 3.612, -4.666], [0.0, 0.0, -2.112], [-2.085, 3.612, -2.112], [4.17, 0.0, -2.112], [2.085, 3.612, -2.112], [2.085, 6.019, -1.277], [4.17, 2.408, -1.277], [-2.085, 6.019, -1.277], [0.0, 2.408, -1.277], [2.085, 6.019, 1.277], [4.17, 2.408, 1.277], [-2.085, 6.019, 1.277], [0.0, 2.408, 1.277], [0.0, 0.0, 2.112], [-2.085, 3.612, 2.112], [4.17, 0.0, 2.112], [2.085, 3.612, 2.112], [0.0, 0.0, 4.666], [-2.085, 3.612, 4.666], [4.17, 0.0, 4.666], [2.085, 3.612, 4.666], [2.085, 6.019, 5.5], [4.17, 2.408, 5.5], [-2.085, 6.019, 5.5], [0.0, 2.408, 5.5], [0.016, 2.451, 8.021], [4.122, 2.402, 8.02], [2.11, 5.979, 8.021], [-2.092, 6.019, 8.123], [0.042, 7.225, 8.82], [-0.031, 0.036, 8.827], [6.237, 3.569, 8.827], [2.084, 3.608, 9.051], [-0.281, 0.79, 11.33], [0.781, 7.064, 11.331], [5.68, 3.01, 11.33], [2.649, 1.896, 11.335], [0.266, 3.972, 11.333], [3.259, 4.996, 11.335], [6.228, 1.22, 12.765], [0.893, 2.181, 12.792], [1.381, 5.355, 12.794], [3.892, 3.336, 12.794], [4.281, 6.377, 12.867], [-1.441, 4.17, 12.87], [3.329, 0.314, 12.866], [-0.357, 5.702, 14.356], [1.462, 0.495, 14.357], [5.064, 4.672, 14.356], [2.054, 3.624, 14.393], [2.615, 6.721, 14.366], [-0.906, 2.556, 14.365], [4.459, 1.583, 14.365], [-1.518, 4.315, 15.903], [4.442, 6.368, 15.904], [3.241, 0.184, 15.905], [0.882, 2.237, 15.903], [1.442, 5.332, 15.902], [3.853, 3.288, 15.902], [6.226, 1.214, 15.908], [2.655, 1.908, 17.454], [5.634, 2.932, 17.456], [3.238, 4.996, 17.45], [0.86, 7.065, 17.458], [0.268, 3.959, 17.453], [-2.118, 6.03, 17.442], [-0.332, 0.866, 17.457], [3.844, 3.283, 18.996], [-1.516, 4.304, 18.998], [4.43, 6.37, 18.995], [6.226, 1.214, 19.002], [1.46, 5.344, 18.995], [3.25, 0.187, 18.995], [0.866, 2.247, 18.996], [2.06, 3.624, 20.547], [5.035, 4.656, 20.541], [2.653, 6.718, 20.542], [4.441, 1.558, 20.543], [-0.325, 5.687, 20.542], [1.461, 0.526, 20.539], [-0.918, 2.591, 20.543], [3.847, 3.274, 22.085], [-1.525, 4.316, 22.083], [4.437, 6.377, 22.084], [6.227, 1.216, 22.088], [1.457, 5.338, 22.088], [3.244, 0.178, 22.085], [0.871, 2.251, 22.085], [2.655, 1.897, 23.641], [5.637, 2.94, 23.63], [3.25, 4.984, 23.636], [0.854, 7.066, 23.642], [0.26, 3.967, 23.636], [-2.125, 6.023, 23.634], [-0.321, 0.878, 23.636]]}}], "notes_on_the_results": {"notes": ["in cell 1 the two interfaces together are rich in the semiconductor's anions, as the search could choose among a face's endings and add atoms; a real contact with fewer to draw on could have another barrier", "the search could add or remove atoms at the chemical potentials given, as if from a reservoir, and the interface energy includes what that gained; had the two crystals been their only source, with pure elements left over, the same cells would give 2.10 J/m², or less if those elements reacted in turn", "the calculated gap is 0.2 to 0.4 eV narrower than the measured one"]}, "run_times": ["structure search with the learned potential PET-MAD (139 atoms): 509 s on 16 vCPUs (Intel Xeon).", "r²SCAN relaxation in our DFT code (139 atoms): 184 s on 16 vCPUs (Intel Xeon).", "r²SCAN single point in our DFT code (139 atoms): 739 s on 16 vCPUs (AMD EPYC)."]}